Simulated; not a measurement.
{"formula": "GeSi3", "space_group": "P-4m2", "property": "a dopant's or impurity's charge states, levels and formation energy", "of": {"defect": "Ir on Si's site", "site": ["Si", "1c", 0.5, 0.5, 0.5]}, "series": ["Guests on Si's site in GeSi3 (P-4m2)", "Ir on Si's site in different crystals"], "results": {"r²SCAN": {"method": {"name": "r²SCAN supercell at one k-point, searched from several starting structures in PBEsol, corrected for its size, and set against HSE06's band edges, with the energies of the states that are stable or nearly so from a larger supercell of 96 atoms at four k-points", "program": "VASP 6.6.1 for the supercells and the alignment of the band edges, and our DFT code for the host's permittivities, gap in HSE06 and competing phases, with our own scripts for the search, the relaxations and the size correction", "known_error": "As it's run here, against 33 measured levels of 4d and 5d metals on a site (21 in Si or Ge), this method was 0.18 eV off on average, or 14% of the gap (35% at worst), and mostly too high, where guessing mid-gap is 26% off. Any that it didn't find in the gap (5) count as at its edge. That passed our mark. For impurities of all sorts it missed our pass mark in Ge, since it lacked over a fifth of the levels and it often mistook the change from one guest to another: 29 levels were 24% of the gap off on average, and mostly too high. The tests of the method as it's run here weren't blind: the calculation, and our rules for which values count, were refined after results on those cases had been seen, though nothing was fitted to them. Formation energies were checked only for 8 interstitial 3d metals in Si, and were 0.43 eV (16%) from measured ones on average, and mostly too low.", "formation_energies": "They are VASP's, all lowered by 0.01 eV, which is our DFT code's difference from it on single points at a charge of +1, each with its own elements. That is because VASP's PAW files here are lighter."}, "values": {"host_band_gap_in_HSE06_eV": 0.92, "stable_charges": [1, 0, -1], "transition_levels": [{"charges": "+1/0", "above_valence_band_eV": 0.52, "below_conduction_band_eV": 0.41}, {"charges": "0/-1", "above_valence_band_eV": 0.81, "below_conduction_band_eV": 0.11}], "formation_energy_with_fermi_level_at_valence_band_top_eV": {"+1": 1.63, "0": 2.14, "-1": 2.96, "-2": 4.5}, "formation_energy_with_fermi_level_in_mid_gap_eV": 2.09, "growth_for_these_energies": {"favours_the_defect": "most", "chemical_potentials_from_elements_at_0_K_eV": {"Ir": -1.78, "Si": 0.0}, "in_equilibrium_with": ["the phases into which the crystal would decompose, in its place", "elemental Si", "solid Ir₃Si₅ from the Materials Project"]}, "unpaired_electrons": {"+1": 0, "0": 1, "-1": 0}, "capture_of_a_carrier": {"check_of_the_relaxation_energy": {"method": "r²SCAN in VASP, on its own structures, corrected for each cell's size", "in_the_first_supercell_at_one_k_point_eV": 0.2, "in_96_atoms_with_four_k_points_eV": 0.14, "note": "If the defect's level is nearly degenerate, those four can hide a real Jahn–Teller distortion, and that cell's value may itself be too low."}, "doubt": "In r²SCAN a larger supercell with four k-points makes the relaxation energy 30% lower. If the defect's level is nearly degenerate, those four can hide a real Jahn–Teller distortion, and that cell's value may itself be too low. Neither cell's value is known to be right. This capture's own is the first cell's, so it and the distance, Huang–Rhys factor, barrier and emission that go with it can't be trusted. The zero-phonon line doesn't depend on it.", "charge_before": 0, "captures": "hole", "zero_phonon_line_eV": 0.52, "relaxation_energy_eV": 0.2, "mean_phonon_energy_meV": 31, "huang_rhys_factor": null, "classical_barrier_to_nonradiative_capture_eV": null, "emission_peak_if_radiative_eV": null, "emission_width_at_300_K_eV": null}}, "bader_charges": {"method": "Bader's partition of r²SCAN's density in our DFT code, on VASP's structures and spins, in units of e. They are usually much smaller than formal charges.", "doubt": "For this defect, or for many in silicon, our DFT code warned of the partition, or left some electrons in basins without a nucleus. So all these charges may be far off.", "by_the_cell's_charge": {"+1": {"guest": -1.97, "atom_that_it_replaces": 0.05, "nearest_neighbours": [{"element": "Si", "count": 4, "mean_charge": 0.67, "in_the_perfect_crystal": 0.17}]}, "0": {"guest": -2.14, "atom_that_it_replaces": 0.05, "nearest_neighbours": [{"element": "Si", "count": 4, "mean_charge": 0.73, "in_the_perfect_crystal": 0.17}]}, "−1": {"guest": -2.17, "atom_that_it_replaces": 0.05, "nearest_neighbours": [{"element": "Si", "count": 4, "mean_charge": 0.76, "in_the_perfect_crystal": 0.17}]}}}, "second_code": {"method": "Our DFT code repeated the stable states in r²SCAN as single points on VASP's structures and spins, with its own PAW files and its own energies of the elements. It then searched each for a lower electronic state, with the spin free and the atoms held. The structures, the band edges, any change in a larger supercell and any hydrogen-like estimate are taken from the first calculation, so those aren't checked.", "levels_above_valence_band": {"(+1/0)": {"VASP_eV": 0.52, "dft_eV": 0.52, "difference_as_percent_of_the_gap": 0.4}, "(0/−1)": {"VASP_eV": 0.81, "dft_eV": 0.81, "difference_as_percent_of_the_gap": -0.2}}, "formation_energy_from_the_elements_in_mid_gap": {"VASP_eV": 0.32, "dft_eV": 0.31, "difference_as_percent": -2.2}, "search_by_charge": {"+1": "It found no state more than 0.05 eV lower.", "0": "It found no state more than 0.05 eV lower.", "−1": "It found no state more than 0.05 eV lower."}}, "g0w0": {"method": "Our DFT code ran G₀W₀ from r²SCAN, without spin–orbit coupling, on the host's own cell, with a k-mesh of 4×4×3, and on the defect's closed shells, with the supercell's 48 sites and one k-point. A closed shell's quasiparticle gives the level with the atoms held, and our own code corrects that for the cell's size, taking its charge as a point. VASP's energy of the relaxation that follows is added where an electron leaves, and subtracted where one arrives. A level that takes several electrons at once is the mean of its steps. These levels weren't converged in the cell's size or checked against measurements, and a d or f level can depend strongly on the functional from which G₀W₀ starts.", "host's_gap_eV": 1.05, "levels": {"(+1/0)": {"r²SCAN's_level_as_percent_of_HSE06's_gap": 56, "G₀W₀'s_level_above_its_valence_band_eV": 0.53, "as_percent_of_its_gap": 50, "steps": [{"from_charge": 1, "to_charge": 0, "G₀W₀'s_level_with_the_atoms_held_eV": 0.66, "r²SCAN's_relaxation_energy_eV": 0.18, "change_in_a_larger_supercell_eV": 0.04}]}, "(0/−1)": {"r²SCAN's_level_as_percent_of_HSE06's_gap": 88, "G₀W₀'s_level_above_its_valence_band_eV": 0.85, "as_percent_of_its_gap": 81, "steps": [{"from_charge": -1, "to_charge": 0, "G₀W₀'s_level_with_the_atoms_held_eV": 0.63, "r²SCAN's_relaxation_energy_eV": 0.19, "change_in_a_larger_supercell_eV": 0.03}]}}}}, "HSE06": {"method": {"name": "HSE06 supercell at one k-point, with the atoms relaxed from where r²SCAN left them after a search in PBEsol, and corrected for its size, with r²SCAN's changes of energy in a larger supercell of 96 atoms at four k-points", "program": "Our DFT code, after the semilocal runs in VASP 6.6.1, with our own scripts for the search, the relaxations and the size correction", "known_error": "As it's run here, against 33 measured levels of 4d and 5d metals on a site (21 in Si or Ge), this method was 0.12 eV off on average, or 10% of the gap (32% at worst), and mostly too high, where guessing mid-gap is 26% off. Any that it didn't find in the gap (6) count as at its edge. That passed our mark. For impurities of all sorts it missed our pass mark in Ge, since it lacked over a fifth of the levels and it often mistook the change from one guest to another: 30 levels were 24% of the gap off on average, and mostly too high. The tests of the method as it's run here weren't blind: the calculation, and our rules for which values count, were refined after results on those cases had been seen, though nothing was fitted to them."}, "values": {"host_band_gap_eV": 0.91, "stable_charges": [1, 0, -1], "transition_levels": [{"charges": "+1/0", "above_valence_band_eV": 0.45, "below_conduction_band_eV": 0.46}, {"charges": "0/-1", "above_valence_band_eV": 0.71, "below_conduction_band_eV": 0.21}], "capture_of_a_carrier": {"check_of_the_relaxation_energy": {"method": "r²SCAN in VASP, on its own structures, corrected for each cell's size", "in_the_first_supercell_at_one_k_point_eV": 0.18, "note": "If the defect's level is nearly degenerate, those four can hide a real Jahn–Teller distortion, and that cell's value may itself be too low."}, "doubt": "In r²SCAN a larger supercell with four k-points makes the relaxation energy 33% lower. If the defect's level is nearly degenerate, those four can hide a real Jahn–Teller distortion, and that cell's value may itself be too low. Neither cell's value is known to be right. This capture's own is the first cell's, so it and the distance, Huang–Rhys factor, barrier and emission that go with it can't be trusted. The zero-phonon line doesn't depend on it.", "charge_before": 1, "captures": "electron", "zero_phonon_line_eV": 0.46, "relaxation_energy_eV": 0.19, "mean_phonon_energy_meV": 29, "huang_rhys_factor": null, "classical_barrier_to_nonradiative_capture_eV": null, "emission_peak_if_radiative_eV": null, "emission_width_at_300_K_eV": null}}}, "DD-RSH-CAM": {"method": {"name": "DD-RSH-CAM supercell at one k-point, with the atoms relaxed from where r²SCAN left them after a search in PBEsol, and corrected for its size, with r²SCAN's changes of energy in a larger supercell of 96 atoms at four k-points", "program": "Our DFT code, after the semilocal runs in VASP 6.6.1, with our own scripts for the search, the relaxations and the size correction", "known_error": "As it's run here, against 31 measured levels of 4d and 5d metals on a site (21 in Si or Ge), this method was 0.17 eV off on average, or 13% of the gap (32% at worst), and mostly too high, where guessing mid-gap is 25% off. Any that it didn't find in the gap (6) count as at its edge. That passed our mark. It gave no value for 2 more. For impurities of all sorts it missed our pass mark in Ge, since it lacked over a fifth of the levels and it often mistook the change from one guest to another: 30 levels were 23% of the gap off on average, and mostly too high. The tests of the method as it's run here weren't blind: the calculation, and our rules for which values count, were refined after results on those cases had been seen, though nothing was fitted to them."}, "values": {"host_band_gap_eV": 0.86, "stable_charges": [1, 0, -1], "transition_levels": [{"charges": "+1/0", "above_valence_band_eV": 0.46, "below_conduction_band_eV": 0.4}, {"charges": "0/-1", "above_valence_band_eV": 0.69, "below_conduction_band_eV": 0.18}], "capture_of_a_carrier": {"check_of_the_relaxation_energy": {"method": "r²SCAN in VASP, on its own structures, corrected for each cell's size", "in_the_first_supercell_at_one_k_point_eV": 0.2, "in_96_atoms_with_four_k_points_eV": 0.14, "note": "If the defect's level is nearly degenerate, those four can hide a real Jahn–Teller distortion, and that cell's value may itself be too low."}, "doubt": "In r²SCAN a larger supercell with four k-points makes the relaxation energy 30% lower. If the defect's level is nearly degenerate, those four can hide a real Jahn–Teller distortion, and that cell's value may itself be too low. Neither cell's value is known to be right. This capture's own is the first cell's, so it and the distance, Huang–Rhys factor, barrier and emission that go with it can't be trusted. The zero-phonon line doesn't depend on it.", "charge_before": 0, "captures": "hole", "zero_phonon_line_eV": 0.46, "relaxation_energy_eV": 0.21, "mean_phonon_energy_meV": 30, "huang_rhys_factor": null, "classical_barrier_to_nonradiative_capture_eV": null, "emission_peak_if_radiative_eV": null, "emission_width_at_300_K_eV": null}}}}, "formation_energy_from_the_elements_in_mid_gap": {"about": "The guest comes from its element at 0 K, and any atom that it replaces returns to its own, so no compound limits their chemical potentials. The Fermi level is in the middle of HSE06's gap, and each method has its own lowest charge there. The elements have r²SCAN's structures and magnetic orders in each method, but for weak moments and moves worth under 0.05 eV, and any change that r²SCAN found in a larger supercell is added in each. Unless it's noted otherwise, the r²SCAN and rev-vdW-DF2 values are VASP's, shifted by our DFT code's difference from it on single points in r²SCAN. The HSE06 value comes from the same code and supercells as its levels, with no dispersion forces. The rev-vdW-DF2 value comes from single points in VASP on r²SCAN's structures and spins, at each charge within 0.5 eV of the lowest in r²SCAN. HSE06's and rev-vdW-DF2's formation energies haven't been checked against measurements. The charge in mid-gap is +1 in r²SCAN, 0 in HSE06, +1 in rev-vdW-DF2. HSE06's value rests on elemental Ir, and a hybrid is poorly suited to a metal with partly filled d bands.", "r²SCAN": {"program": "VASP, shifted towards our DFT code", "charge": 1, "energy_eV": 0.31}, "HSE06": {"program": "our DFT code", "charge": 0, "energy_eV": 0.49, "by_charge_with_fermi_level_at_valence_band_top_eV": {"+1": 0.04, "0": 0.49, "−1": 1.2}}, "rev-vdW-DF2": {"program": "VASP, shifted towards our DFT code", "charge": 1, "energy_eV": 0.4}, "agreement": {"on_the_sign": "they agree", "spread_eV": 0.18, "spread_as_percent_of_the_mean_size": 45}}, "explaining_quantities": {"about": "These are for the first supercell, and the charges that came out stable, except those whose energy is only an estimate. Each functional relaxes from the last one's structure, and stops once it's predicted to gain under 8 meV more (16 in r²SCAN, after its first step), so distances may be a few hundredths of an Å off its own minimum, or still the last one's. One k-point can split bonds that should be equal, by as much as 6% for a soft centre in a narrow gap, and so a splitting of that size doesn't show a real distortion. A guest's move off its site may be false too. Orbitals are Kohn–Sham ones at the supercell's one k-point, which misses the band edges, and count from that functional's own valence-band top with no correction for the cell's charge, so they aren't transition levels. The nearest atoms needn't all be bonded.", "host_band_edges_on_r²SCAN's_structure_with_the_mean_potentials_aligned": {"r²SCAN": {"valence_band_top_eV": 0.0, "conduction_band_bottom_eV": 0.57}, "HSE06": {"valence_band_top_eV": -0.23, "conduction_band_bottom_eV": 0.69}}, "host_static_permittivity_in_r²SCAN_principal_values": [12.4, 12.4, 12.4], "r²SCAN": {"moments_and_shares": "within VASP's atomic spheres", "nearest_atoms_of_the_replaced_atom_Å": {"Si": [2.36, 2.36, 2.36, 2.36]}, "by_charge": {"+1": {"nearest_atoms_Å": {"Si": [2.31, 2.32, 2.33, 2.34]}, "guest_off_its_site_Å": 0.06, "largest_move_of_a_host_atom_Å": 0.09, "the_cell's_moment_μB": 0, "highest_filled_orbital": {"eV": -0.51, "percent_on_the_guest": 8}, "lowest_empty_orbital": {"eV": 0.54, "percent_on_the_guest": 40}}, "0": {"no_atom_moved_in_this_functional": true, "nearest_atoms_Å": {"Si": [2.3, 2.3, 2.31, 2.31]}, "guest_off_its_site_Å": 0.07, "largest_move_of_a_host_atom_Å": 0.1, "the_cell's_moment_μB": 1, "moment_on_the_guest_μB": 0.21, "highest_filled_orbital": {"eV": 0.18, "percent_on_the_guest": 38}, "lowest_empty_orbital": {"eV": 0.62, "percent_on_the_guest": 40}}, "-1": {"nearest_atoms_Å": {"Si": [2.29, 2.29, 2.3, 2.3]}, "guest_off_its_site_Å": 0.22, "largest_move_of_a_host_atom_Å": 0.21, "the_cell's_moment_μB": 0, "highest_filled_orbital": {"eV": 0.25, "percent_on_the_guest": 36}, "lowest_empty_orbital": {"eV": 1.05, "percent_on_the_guest": 35}}}}, "HSE06": {"moments_and_shares": "Hirshfeld's and Voronoi's, in our DFT code", "nearest_atoms_of_the_replaced_atom_Å": {"Si": [2.36, 2.36, 2.36, 2.36]}, "by_charge": {"+1": {"no_atom_moved_in_this_functional": true, "nearest_atoms_Å": {"Si": [2.31, 2.32, 2.33, 2.34]}, "guest_off_its_site_Å": 0.06, "largest_move_of_a_host_atom_Å": 0.09, "the_cell's_moment_μB": 0, "highest_filled_orbital": {"eV": -0.53, "percent_on_the_guest": 4}, "lowest_empty_orbital": {"eV": 0.91, "percent_on_the_guest": 23}}, "0": {"nearest_atoms_Å": {"Si": [2.31, 2.31, 2.32, 2.32]}, "guest_off_its_site_Å": 0.09, "largest_move_of_a_host_atom_Å": 0.11, "the_cell's_moment_μB": 1, "moment_on_the_guest_μB": 0.28, "highest_filled_orbital": {"eV": 0.16, "percent_on_the_guest": 21}, "lowest_empty_orbital": {"eV": 0.97, "percent_on_the_guest": 23}}, "-1": {"nearest_atoms_Å": {"Si": [2.28, 2.29, 2.29, 2.29]}, "guest_off_its_site_Å": 0.25, "largest_move_of_a_host_atom_Å": 0.24, "the_cell's_moment_μB": 0, "highest_filled_orbital": {"eV": 0.13, "percent_on_the_guest": 18}, "lowest_empty_orbital": {"eV": 1.42, "percent_on_the_guest": 19}}}}, "DD-RSH-CAM": {"moments_and_shares": "Hirshfeld's and Voronoi's, in our DFT code", "nearest_atoms_of_the_replaced_atom_Å": {"Si": [2.36, 2.36, 2.36, 2.36]}, "by_charge": {"+1": {"nearest_atoms_Å": {"Si": [2.3, 2.31, 2.32, 2.33]}, "guest_off_its_site_Å": 0.06, "largest_move_of_a_host_atom_Å": 0.11, "the_cell's_moment_μB": 0, "highest_filled_orbital": {"eV": -0.53, "percent_on_the_guest": 4}, "lowest_empty_orbital": {"eV": 0.9, "percent_on_the_guest": 22}}, "0": {"nearest_atoms_Å": {"Si": [2.3, 2.3, 2.31, 2.31]}, "guest_off_its_site_Å": 0.09, "largest_move_of_a_host_atom_Å": 0.11, "the_cell's_moment_μB": 1, "moment_on_the_guest_μB": 0.28, "highest_filled_orbital": {"eV": 0.16, "percent_on_the_guest": 19}, "lowest_empty_orbital": {"eV": 0.94, "percent_on_the_guest": 21}}, "-1": {"nearest_atoms_Å": {"Si": [2.27, 2.28, 2.28, 2.29]}, "guest_off_its_site_Å": 0.25, "largest_move_of_a_host_atom_Å": 0.25, "the_cell's_moment_μB": 0, "highest_filled_orbital": {"eV": 0.11, "percent_on_the_guest": 17}, "lowest_empty_orbital": {"eV": 1.4, "percent_on_the_guest": 17}}}}}, "structure": {"host": {"relaxed_in": "r²SCAN", "relaxed_by": "our DFT code", "cell": {"a": 3.886, "c": 5.493}, "sites": [["Ge", "1a", 0, 0, 0], ["Si", "1c", 0.5, 0.5, 0.5], ["Si", "2g", 0, 0.5, 0.2549]], "starting_structure": "an ordered model of a disordered alloy, made by putting other elements into a structure from the Materials Project or the Crystallography Open Database and relaxing it with the learned potential PET-OMat"}, "defect_in_r²SCAN": {"supercell_vectors_Å": [[-3.886, -7.771, -5.493], [3.886, -7.771, 5.493], [-7.771, 3.886, 5.493]], "the_16_nearest_atoms_from_the_guest_by_charge_Å": {"+1": [["Si", -1.88, 0.0, -1.35], ["Si", 1.87, 0.0, -1.37], ["Si", -0.02, 1.95, 1.28], ["Si", -0.01, -1.97, 1.27], ["Ge", 1.94, 1.92, 2.67], ["Ge", 1.93, -1.95, 2.67], ["Ge", -1.96, 1.93, 2.69], ["Ge", -1.96, -1.94, 2.69], ["Si", 3.86, -0.01, -0.04], ["Si", -3.87, 0.0, -0.04], ["Si", 0.0, 3.9, -0.08], ["Ge", 1.91, -1.95, -2.8], ["Si", -0.01, -3.91, -0.1], ["Ge", 1.92, 1.95, -2.8], ["Ge", -1.93, -1.96, -2.8], ["Ge", -1.92, 1.96, -2.8]], "0": [["Si", -1.98, 0.0, -1.18], ["Si", -0.02, 1.87, 1.35], ["Si", 1.98, -0.01, -1.19], ["Si", 0.0, -1.88, 1.33], ["Ge", 1.94, 1.92, -2.65], ["Ge", 1.93, -1.93, -2.65], ["Ge", -1.94, -1.93, -2.66], ["Ge", -1.94, 1.94, -2.66], ["Si", -0.02, 3.87, 0.05], ["Ge", 1.92, 1.93, 2.77], ["Si", 0.01, -3.88, 0.03], ["Ge", 1.92, -1.95, 2.77], ["Ge", -1.93, -1.94, 2.78], ["Ge", -1.94, 1.94, 2.79], ["Si", 3.96, -0.01, 0.08], ["Si", -3.96, 0.0, 0.07]], "-1": [["Si", 0.0, 1.78, 1.44], ["Si", 0.02, -1.79, 1.43], ["Si", 2.09, 0.0, -0.96], ["Si", -2.08, 0.0, -0.99], ["Ge", 1.96, -1.91, -2.46], ["Ge", 1.97, 1.91, -2.46], ["Ge", -1.96, 1.92, -2.49], ["Ge", -1.96, -1.92, -2.49], ["Si", -0.03, 3.84, 0.2], ["Si", 0.03, -3.85, 0.19], ["Ge", -1.9, -1.92, 2.91], ["Ge", 1.92, 1.92, 2.9], ["Ge", -1.9, 1.92, 2.91], ["Ge", 1.92, -1.94, 2.9], ["Si", -4.03, 0.0, 0.23], ["Si", 4.06, -0.01, 0.23]]}}}, "notes": {"on all the methods": ["Charges from +1 to −3 were calculated, in a supercell of 48 atoms whose images lie 10.3 Å apart. There, at one mean-value k-point, away from Γ, VASP relaxed 48 defect structures with PBEsol, and then, with r²SCAN, the best at each charge that the defect held. A relaxation stops, often at its first step in the second functional, once it is predicted to gain under 4 meV more in the first or 8 meV in the second (16 after its first step), and that gain is counted. One that runs out of steps may have up to 50 meV left. The size correction (after Kumagai and Oba) uses a static permittivity of 12.4. Of the structures in PBEsol, 12 began from random distortions on the reported site, at charges of +1, 0 and −1. Where PBEsol left other forms near the best there, the lowest few were relaxed in r²SCAN too. That stage found no clearly lower state that is counted. Each of two sites of Si had its own search through the charges. The numbers here are for the site Si1, on which the defect costs least in r²SCAN, to within 0.05 eV, at a charge of 0.", "The levels on the other site are only for information, and are from r²SCAN's energies in the first supercell, counted from HSE06's valence-band top. On Si2 it costs 0.32 eV more in mid-gap, and has (+1/0) at 0.58 eV.", "Only the nearest neighbours are listed, so longer bonds may be left out.", "An element's sites are numbered in the order in which the structure lists them.", "Every value leaves out spin–orbit coupling, which in r²SCAN narrows the host's gap by 0.04 eV (7%). It is strong in the 5d shell of Ir, so any level or spin that involves that shell is less sure.", "The host was relaxed with its symmetry kept. On a coarser k-mesh that both codes took, VASP's gap with the supercell's PAW files differs from our DFT code's in HSE06 by +0.010 eV (+1.1%), and in DD-RSH-CAM by +0.031 eV (+3.5%).", "DD-RSH-CAM's share of exact exchange comes from the electronic permittivity in r²SCAN, and wasn't made self-consistent. Fitted to the screening in the random-phase approximation on r²SCAN's bands, its inverse range is 1.23 Å⁻¹.", "The search can still miss a lower structure. In 91 settled defects of a random sample, twelve further random starting structures at each charge that they held lowered the least energy at some Fermi level by over 0.1 eV in 11, in r²SCAN's first supercell. The median of those falls was 0.4 eV (17% of the gap), and the largest 1.9 eV. Counting unstable charges too, 27 of 424 states fell by over 0.1 eV. This record's values include no such further random structures.", "To scale any error here, 0.1 eV is 11% of this crystal's gap in HSE06. The tests and other runs of ours that the methods' notes cite mostly used earlier builds of the programs."], "on r²SCAN": ["Aligned by the mean electrostatic potential, HSE06's valence-band top lies 0.23 eV below r²SCAN's, and its conduction-band bottom 0.12 eV above r²SCAN's, whose gap is 0.57 eV with the supercell's settings. Unless it is said below, a deep level stays put while those edges move, so its depth changes by that edge's shift.", "With r²SCAN, VASP also relaxed the states that are stable or nearly so in a larger supercell, of 96 atoms whose images lie 13.5 Å apart, and corrected them likewise. That changed their energies by +0.18 eV at +1, +0.22 eV at 0 and +0.26 eV at −1. In that cell they and the perfect crystal were last relaxed with four k-points in place of one, which by itself changed their energies by up to 0.15 eV. The results include those changes, while the structures and the relaxation that follows a capture are the first cell's. Any other charge takes the change of the nearest one that was repeated. Counting from the valence-band top, the first cell alone gave (+1/0) at 0.48 eV; (0/−1) at 0.78 eV. A still larger cell might move the formation energy by up to as much again, either way.", "At a charge of −1, it has 4 Si at 2.29 Å, where Si had 4 Si at 2.36 Å. At a charge of 0, with one unpaired electron and 41% of the atoms' spin on one Ir, it has 4 Si at 2.30 Å, where Si had 4 Si at 2.36 Å. At a charge of +1, it has 4 Si at 2.31 to 2.34 Å, where Si had 4 Si at 2.36 Å.", "These energies put the crystal 8 meV per atom above its competing phases of other formulas, which is within the functional's error, so it is taken as level with them, which narrows the chemical potentials' range or fixes them.", "At a charge of 0 the defect can capture a hole from the valence-band top, which frees 0.52 eV. The atoms then move, by 2.4 amu^½ Å in mass-weighted distance, and give 0.20 eV to phonons. By the forces that set off that motion, the phonons' mean energy is 31 meV. Any error in HSE06's gap passes into these energies. This isn't the light of a transition within Ir's own d or f shells, which wasn't calculated. In our tests of an earlier version of this method in GaN, emission peaks were 0.15 to 0.9 eV too low, or 4 to 26% of its gap. In r²SCAN a larger supercell with four k-points makes the relaxation energy 30% lower. If the defect's level is nearly degenerate, those four can hide a real Jahn–Teller distortion, and that cell's value may itself be too low. Neither cell's value is known to be right. This capture's own is the first cell's, so it and the distance, Huang–Rhys factor, barrier and emission that go with it can't be trusted. The zero-phonon line doesn't depend on it.", "Where Ir has a partly filled d or f shell, its levels are less sure, since r²SCAN misplaces such a shell.", "With the Fermi level at the valence-band top, the formation energy is 6.39 eV at a charge of −3. By these runs that charge is never stable, and in a larger cell the defect may not keep it.", "At a charge of −2, where it isn't stable, the last carriers may be the band's own, which only so small a cell holds near the defect. The level (0/−1) lies inside r²SCAN's own conduction band, and would leave the gap if it moved with that edge to HSE06's. The level (0/−1) lies so near the conduction-band bottom that the charge −1 may not be stable.", "The chemical potentials rest on energies at 0 K in r²SCAN, by our DFT code, of the elements, the host and any competing phases, each relaxed within its symmetry and searched for lower magnetic states in small cells. Those phases were picked from lists of known and predicted crystals by earlier calculations and learned potentials' estimates, so one may have been missed. Unmeasured cells that seem to be only the host with a little of the guest weren't counted."], "on HSE06": ["Our DFT code then relaxed the perfect cell and six of the defect's structures in HSE06, on the same lattice. The perfect cell's atoms hardly moved. The valence-band top and the gap of 0.91 eV are HSE06's by our DFT code for the crystal's own cell, whose atoms were relaxed likewise, but on a k-mesh and with its symmetry kept. That narrowed the gap by 0.01 eV.", "At each structure's end our DFT code searched for a lower electronic state, with the net spin free. The atoms were held in that search, so it can miss a state that is lower only once they have moved. For the states that count it found none more than 0.03 eV lower.", "With r²SCAN, VASP also relaxed the states that are stable or nearly so in a larger supercell, of 96 atoms whose images lie 13.5 Å apart, and corrected them likewise. That changed their energies by +0.18 eV at +1, +0.22 eV at 0 and +0.26 eV at −1. In that cell they and the perfect crystal were last relaxed with four k-points in place of one, which by itself changed their energies by up to 0.15 eV. HSE06 wasn't run in that cell, and its energies at those charges are given the same changes. Any other charge takes the change of the nearest one that was repeated.", "As the Fermi level rises through the gap, the defect's charge goes from +1 to 0, then −1. (+1/0) lies 0.45 eV above the valence-band top and 0.46 eV below the conduction-band bottom. (0/−1) lies 0.71 eV above the valence-band top and 0.21 eV below the conduction-band bottom.", "Counting from the valence-band top, the study from r²SCAN's energies, in HSE06's gap of 0.92 eV on r²SCAN's structure, has (+1/0) at 0.52 eV; (0/−1) at 0.81 eV.", "At a charge of −1, it has 4 Si at 2.29 Å, where Si had 4 Si at 2.36 Å, and lies 0.3 Å off the site. At a charge of 0, with one unpaired electron, it has 4 Si at 2.31 Å, where Si had 4 Si at 2.36 Å. At a charge of +1, it has 4 Si at 2.31 to 2.34 Å, where Si had 4 Si at 2.36 Å.", "The defect's own relaxation in HSE06 gained 0.00 eV at +1, 0.01 eV at 0, 0.01 eV at −1, 0.01 eV at −2 and 0.01 eV at −3.", "At a charge of +1 the defect can capture an electron from the conduction-band bottom, which frees 0.46 eV. The atoms then move, by 2.7 amu^½ Å in mass-weighted distance, and give 0.19 eV to phonons. By the forces that set off that motion, the phonons' mean energy is 29 meV. Any error in HSE06's gap passes into these energies. This isn't the light of a transition within Ir's own d or f shells, which wasn't calculated. This hybrid's light, as it's calculated here, wasn't checked against measurement. In r²SCAN a larger supercell with four k-points makes the relaxation energy 33% lower. If the defect's level is nearly degenerate, those four can hide a real Jahn–Teller distortion, and that cell's value may itself be too low. Neither cell's value is known to be right. This capture's own is the first cell's, so it and the distance, Huang–Rhys factor, barrier and emission that go with it can't be trusted. The zero-phonon line doesn't depend on it.", "Where Ir has a partly filled d or f shell, its levels are less sure, since its starting structures and spins come from semilocal functionals, and a hybrid too can misplace such a shell."], "on DD-RSH-CAM": ["Our DFT code then relaxed the perfect cell and six of the defect's structures in DD-RSH-CAM, on the same lattice. The perfect cell's atoms hardly moved. The valence-band top and the gap of 0.86 eV are DD-RSH-CAM's by our DFT code for the crystal's own cell, whose atoms were relaxed likewise, but on a k-mesh and with its symmetry kept. That narrowed the gap by 0.03 eV. DD-RSH-CAM's share of exact exchange falls from 100% at short range to 8% at long range, which is the inverse of the crystal's electronic permittivity, and is half way between at 0.4 Å.", "At each structure's end our DFT code searched for a lower electronic state, with the net spin free. The atoms were held in that search, so it can miss a state that is lower only once they have moved. For the states that count it found none more than 0.03 eV lower.", "With r²SCAN, VASP also relaxed the states that are stable or nearly so in a larger supercell, of 96 atoms whose images lie 13.5 Å apart, and corrected them likewise. That changed their energies by +0.18 eV at +1, +0.22 eV at 0 and +0.26 eV at −1. In that cell they and the perfect crystal were last relaxed with four k-points in place of one, which by itself changed their energies by up to 0.15 eV. DD-RSH-CAM wasn't run in that cell, and its energies at those charges are given the same changes. Any other charge takes the change of the nearest one that was repeated.", "As the Fermi level rises through the gap, the defect's charge goes from +1 to 0, then −1. (+1/0) lies 0.46 eV above the valence-band top and 0.40 eV below the conduction-band bottom. (0/−1) lies 0.69 eV above the valence-band top and 0.18 eV below the conduction-band bottom.", "Counting from the valence-band top, the study from r²SCAN's energies, in HSE06's gap of 0.9 eV, has (+1/0) at 0.52 eV; (0/−1) at 0.81 eV. That puts (+1/0) 0.41 eV and (0/−1) 0.11 eV below HSE06's conduction-band bottom.", "At a charge of −1, it has 4 Si at 2.28 Å, where Si had 4 Si at 2.36 Å. At a charge of 0, with one unpaired electron, it has 4 Si at 2.30 Å, where Si had 4 Si at 2.36 Å. At a charge of +1, it has 4 Si at 2.30 to 2.33 Å, where Si had 4 Si at 2.36 Å.", "The defect's own relaxation in DD-RSH-CAM gained 0.01 eV at +1, 0.00 eV at 0, 0.02 eV at −1, 0.01 eV at −2 and 0.01 eV at −3.", "At a charge of 0 the defect can capture a hole from the valence-band top, which frees 0.46 eV. The atoms then move, by 2.7 amu^½ Å in mass-weighted distance, and give 0.21 eV to phonons. By the forces that set off that motion, the phonons' mean energy is 30 meV. Any error in DD-RSH-CAM's gap passes into these energies. This isn't the light of a transition within Ir's own d or f shells, which wasn't calculated. This hybrid's light, as it's calculated here, wasn't checked against measurement. In r²SCAN a larger supercell with four k-points makes the relaxation energy 30% lower. If the defect's level is nearly degenerate, those four can hide a real Jahn–Teller distortion, and that cell's value may itself be too low. Neither cell's value is known to be right. This capture's own is the first cell's, so it and the distance, Huang–Rhys factor, barrier and emission that go with it can't be trusted. The zero-phonon line doesn't depend on it.", "Where Ir has a partly filled d or f shell, its levels are less sure, since its starting structures and spins come from semilocal functionals, and a hybrid too can misplace such a shell.", "The charge 0 is stable by only 0.11 eV, which is within this method's error, so it may not be stable at all."]}, "run_times": ["HSE06 single point, with a search for lower states, in our DFT code, 2 runs (48 atoms): 103 to 162 s each on 8 vCPUs (AMD EPYC, Intel Xeon).", "HSE06 relaxation, with a search for lower states, in our DFT code, 8 runs (48 atoms): 117 to 1,208 s each on 8 vCPUs (AMD EPYC, Intel Xeon).", "HSE06 band edges of the host in our DFT code, 2 runs (4 atoms): 7 to 33 s each on 16 vCPUs (Intel Xeon).", "HSE06 relaxation of the host's own cell in our DFT code (4 atoms): 11 s on 8 vCPUs (Intel Xeon).", "DD-RSH-CAM single point, with a search for lower states, in our DFT code, 2 runs (48 atoms): 80 to 131 s each on 8 vCPUs (AMD EPYC, Intel Xeon).", "DD-RSH-CAM relaxation, with a search for lower states, in our DFT code, 8 runs (48 atoms): 64 to 888 s each on 8 vCPUs (AMD EPYC, Intel Xeon).", "DD-RSH-CAM band edges of the host in our DFT code, 2 runs (4 atoms): 8 to 38 s each on 16 vCPUs (Intel Xeon).", "DD-RSH-CAM relaxation of the host's own cell in our DFT code (4 atoms): 11 s on 8 vCPUs (AMD EPYC).", "HSE06 single point of a reference in our DFT code, 2 runs (1 to 2 atoms): 7 to 16 s each on 8 vCPUs (AMD EPYC).", "r²SCAN single point, with a search for lower states, in our DFT code, 4 runs (48 atoms): 34 to 59 s each on 8 vCPUs (AMD EPYC).", "r²SCAN single point of a reference in our DFT code, 2 runs (1 to 2 atoms): 2 to 5 s each on 8 vCPUs (AMD EPYC).", "G₀W₀ of the host in our DFT code (4 atoms): 7 s on 16 vCPUs (AMD EPYC).", "G₀W₀ of a doped supercell in our DFT code, 2 runs (48 atoms): 57 to 79 s each on 16 vCPUs (AMD EPYC)."]}